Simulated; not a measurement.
{"formula": "SrPd4AlSn2", "space_group": "R-3m", "property": "optical response and colour of a metal", "method": {"name": "r²SCAN", "program": "dft", "known_error": "In our tests on 21 metals, its reflectance near 633 nm missed the measured one by 4 percentage points in the median, but by 19 to 28 in copper, TiN and AuAl₂, and in an earlier test by 38 in VN."}, "notes": ["The spectrum is that of independent particles, without local fields or spin–orbit coupling. The free electrons' damping isn't calculated, but taken as 0.1 eV. The transitions between bands are smeared by 0.1 eV, and their lifetimes, which would smooth peaks and dips, are left out.", "A reflectance is a flat surface's at normal incidence, and the colour is that of its mirror reflection in daylight. They and ε are means over polarisations. The film is free-standing and has that mean ε, and the sunlight is AM1.5G. The sphere is far smaller than the wavelength, and a value for a range is a mean over photon energy.", "The lowest plasmon is taken as the first energy at which ε₁ rises through zero with an ε₂ under 2, or under 5 if that zero is sharp. The strongest peak of energy loss can lie far higher. Over 8 eV ε₁ often grazes zero, so the plasmon can be many eV wide, and another zero could have counted. Its energy hasn't been tested against measurement."], "values": {"unscreened_plasma_energy_of_free_electrons_eV": 5.59, "least_unscreened_plasma_energy_over_polarisations_eV": 3.71, "polarisation_of_plasmon_and_onset": "across c", "lowest_plasmon_eV": 11.95, "interband_onset_eV": null, "reflectance_percent": {"450 nm": 38, "550 nm": 60, "633 nm": 69, "650 nm": 70}, "permittivity_at_633_nm": {"ε1": -7.8, "ε2": 11}, "interband_ε2": {"0.5 eV": 38, "0.75 eV": 17, "1 eV": 16, "1.25 eV": 16, "1.5 eV": 13, "2 eV": 11, "3 eV": 6.4, "5 eV": 5.3}, "plasmonic_quality_−ε1/ε2_at_633_nm": 0.68, "colour_CIELAB": {"L*": 82, "a*": -1, "b*": 21, "C*": 21}, "sunlight_absorbed_by_an_opaque_piece_percent": 35, "daylight_through_a_10_nm_film_percent": 41, "width_of_hyperbolic_range_eV": 0.0, "absorption_of_a_small_sphere_in_water_um2_per_um3": {"400 to 700 nm": 32, "700 to 1350 nm": 4.3}, "mean_interband_ε2_from_800_to_2500_nm": 18}, "structure": {"cell": {"a": 4.495, "c": 27.555}, "sites": [["Sr", "3a", 0, 0, 0], ["Pd", "6c", 0, 0, 0.1411], ["Pd", "6c", 0, 0, 0.4113], ["Al", "3b", 0, 0, 0.5], ["Sn", "6c", 0, 0, 0.243]], "relaxed_in": "r²SCAN", "starting_structure": "a calculated one from the Alexandria database"}, "ground_state": {"method": "r²SCAN", "program": "dft", "energy_above_hull_meV_per_atom": 80, "magnetic_order": "none"}, "notes_on_the_results": {"notes": ["The free electrons' plasma energy is 5.59 eV (6.3 across c and 3.7 along c). The plasmon is given for light polarised across c, where the crystal conducts best. That polarisation's ε₁ first rises through zero at 2.80 eV, but with an ε₂ of 5.0 that is too damped to count as a plasmon. The lowest zero that is sharp, or has little loss, is the plasmon at 11.95 eV.", "Up to 8 eV, the mean ε₂ of the transitions between bands has local peaks of 7.6 at 3.9 eV and 6.0 at 7.6 eV. For light polarised across c, the ε₂ of the transitions between bands is already over 1 at 0.3 eV, the lowest energy that is looked at, so no onset is given. A clear window, in which it stays under 1 just above the plasmon, is looked for only where the plasmon lies under 5 eV.", "At 633 nm, by axis, ε is −10 + 6.3i across c and −3.1 + 22i along c. Depending on the polarisation, it reflects 74% across c and 58% along c, a contrast of 17 points by the unrounded values.", "Between 0.5 and 5 eV, a small sphere of it in water absorbs with its most prominent peak at 2.51 eV, where its cross-section for each volume is 46 μm² per μm³ and ε is −2.8 + 4.5i for the polarisation that absorbs most. By 5 eV that cross-section has risen further, to 73. The sphere's plasmon needs ε₁ near −3.5 and a small ε₂.", "From 3.94 eV to 5.44 eV, ε₁ is negative for one polarisation and positive for another, and that is the widest of several such stretches. But to count as hyperbolic it has to be larger in size than ε₂ in both, and no such range is 0.05 eV wide. Within that stretch it comes nearest at 4.28 eV, where ε is −1.5 + 6.1i across c and 1.4 + 6.0i along c."]}, "run_times": {"this_property": ["r²SCAN single point with independent-particle optics (8 atoms, 400 k-points, 130 bands, k·p interpolation between the k-points): 43 s on 4 vCPUs (AMD EPYC)."]}}